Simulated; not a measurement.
{"formula": "CH7ClCuN2O6", "space_group": "Pnma", "property": "magnetic ground state among collinear orders", "method": {"name": "r²SCAN+U+rVV10 (U = 3 eV on Cu)", "program": "dft", "known_error": "It can choose the wrong order, or give one to a crystal that really has none, and on three antiferromagnets of divalent Cu in our tests, r²SCAN with a U made the strongest coupling 1.3 to 1.9 times the measured one. Its competing phases and elements may have used any of our builds. Put on one zero, their energies agreed within 0.13 meV per atom in nine of ten, but about one magnetic run in fifty ended in another state."}, "notes": ["The moments are spins alone, and a site's is that within a sphere whose radius is about 0.4 of its atom's shortest bond.", "A label such as O1 counts that element's sites, in the structure's order.", "In our tests on ten oxides and oxychlorides of divalent Cu, the gap in r²SCAN with a U missed measured ones by 0.4 eV on average, and was from 1.0 too narrow to 0.4 too wide."], "caution": "Some of these results are doubtful; see the notes after them.", "structure": {"cell": {"a": 7.287, "b": 7.703, "c": 12.218}, "sites": [["Cu", "4c", 0.1805, 0.25, 0.1379], ["C", "4c", 0.3191, 0.25, 0.3536], ["O", "4c", 0.3735, 0.25, 0.2554], ["O", "4c", 0.4234, 0.25, 0.0005], ["O", "4c", 0.4287, 0.25, 0.4334], ["O", "4c", 0.4906, 0.25, 0.8109], ["O", "8d", 0.232, 0.0964, 0.8772], ["N", "8d", 0.1823, 0.5059, 0.1303], ["H", "4c", 0.1717, 0.25, 0.3714], ["H", "8d", 0.0809, 0.5593, 0.1767], ["H", "8d", 0.1615, 0.5492, 0.0524], ["H", "8d", 0.1973, 0.0576, 0.6571], ["Cl", "4c", 0.3428, 0.25, 0.8916]], "relaxed_in": "r²SCAN+U+rVV10 (U = 3 eV on Cu)", "starting_structure": "a measured one from the Crystallography Open Database"}, "values": {"magnetic_order": "antiferromagnetic", "kind_of_order_is_decided_in_this_method": true, "net_moment_μB_per_formula_unit": 0.0, "site_moments_μB": {"Cu": [0.69, -0.69], "O1": [0.05, -0.05], "O3": [0.06, -0.06]}, "list_of_orders": [{"order": "the ground state's order (spins opposed in none of the Cu–Cu pairs at 4.56 Å, all at 5.75 Å and 2/3 at 7.29 Å)", "energy_meV_per_magnetic_atom": -1.3}, {"order": "spins opposed in none of the Cu–Cu pairs at 4.56 Å, half at 5.75 Å and 1/3 at 7.29 Å", "energy_meV_per_magnetic_atom": -1.0}, {"order": "parallel spins", "energy_meV_per_magnetic_atom": 0}, {"order": "spins opposed in half of the Cu–Cu pairs at 4.56 Å, all at 5.75 Å and 2/3 at 7.29 Å", "energy_meV_per_magnetic_atom": 0.5}, {"order": "spins opposed in all of the Cu–Cu pairs at 4.56 Å, all at 5.75 Å and none at 7.29 Å", "energy_meV_per_magnetic_atom": 2.2}]}, "ground_state": {"method": "r²SCAN+U+rVV10", "program": "dft", "energy_above_hull_meV_per_atom": 461}, "notes_on_the_results": {"notes": ["By their coarse meshes of k-points, the list's energies can be several meV off.", "Spins are parallel out to 4.56 Å, and opposed in all of the Cu–Cu pairs at 5.75 Å and in all at 6.92 Å. The spins form alternating (010) layers, 3.9 Å apart.", "This is the lowest state found from 11 collinear starts. The list's distances and energies, per Cu, are from rougher runs with fewer k-points, on the structure relaxed from parallel spins. With the full k-points, and relaxed only where that promised a gain, this state lies 1.3 meV per Cu below parallel spins. Relaxing this order promised next to no gain, so its structure is the one to which the parallel start relaxed. The list leaves out further states, from +0.6 up.", "The electrons with a U may settle in several states, and this is the lowest that a search found in this cell."]}}